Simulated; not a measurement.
{"formula": "Mg8GaAl2", "space_group": "Immm", "property": "Bader charges", "method": {"name": "r²SCAN, with Bader's analysis of the density", "program": "our DFT code", "known_error": "In our tests on over 100 crystals, our DFT code's and VASP's mean charges of an element differed by 0.01 e in the median, and by about 0.3 e at most, in perchlorates, where our DFT code's match a calculation with all the electrons."}, "notes": ["Sites are numbered by element in the order of the structure's list, and are given only where an element's atoms differ by 0.05 e or more.", "A Bader charge is not an oxidation state: in a salt it's usually smaller, and in an alloy it also counts how the atoms share the space.", "Our own script averages the atoms' charges, and gives any maximum of the density on a bond between two like atoms of a non-metal or metalloid to those atoms.", "Electrons between the atoms, as in an electride, count as an atom's unless the density has a maximum there."], "values": {"mean_charges_e": {"Mg": 1.35, "Ga": -3.34, "Al": -3.75}, "charges_of_unlike_sites_e": {"Mg1": 1.37, "Mg2": 1.22, "Mg3": 1.41}, "mean_basin_volumes_Å3": {"Mg": 8.7, "Ga": 49.4, "Al": 55.2}}, "structure": {"cell": {"a": 4.848, "b": 6.568, "c": 14.417}, "sites": [["Mg", "4g", 0, 0.2615, 0], ["Mg", "4i", 0, 0, 0.1783], ["Mg", "8l", 0, 0.2361, 0.3544], ["Ga", "2b", 0, 0.5, 0.5], ["Al", "4j", 0.5, 0, 0.3197]], "relaxed_in": "r²SCAN", "starting_structure": "a calculated one from the Alexandria database"}, "ground_state": {"method": "r²SCAN", "program": "our DFT code", "energy_above_hull_meV_per_atom": 44, "magnetic_order": "none"}, "run_times": {"this_property": ["Our DFT code, r²SCAN single point with Bader charges (11 atoms, 432 k-points): 12 s on 16 vCPUs (AMD EPYC)."]}}